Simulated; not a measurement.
{"material": "amorphous Sn₅₆Ga₂₂Zn₁₃In₉ oxide", "family": "amorphous oxide semiconductors", "design": {"base": "Sn", "second": "Zn", "second_percent": 13, "third": "In", "third_percent": 9, "fourth": "Ga", "fourth_percent": 22}, "nominal_atomic_percent": {"Ga": 8.1, "In": 3.31, "O": 63.17, "Sn": 20.63, "Zn": 4.79}, "method": "One cell of this glass, which learned potentials quenched from the melt and DFT then relaxed. One cell's values scatter about the glass's. Springs kept the hot anions from pairing. So fast a quench leaves more disorder than a real glass has, and the composition may really crystallise or unmix. VASP then calculated the cells in r²SCAN+rVV10 at one k-point, without spin. A cell counts as relaxed if no force is over 0.15 eV/Å. A learned potential proposes how the ions follow a strain or a field, and directions in which it slides are pinned. That can leave one cell's modulus a fifth too high. The moduli are Voigt's averages, an upper bound. Neighbours are counted within 1.32 times the cation's usual distance to its three nearest anions, and their means are over the cations. The mean bond length averages each kind of bond's median. The formation energy is from the elements' crystals and molecules, whose runs had their own cutoff and k-meshes, with no correction. The electrons' responses are plain r²SCAN's. The spectrum is of independent electrons on a finer mesh, with the empty bands raised by HSE06's shift. Tauc's line is fitted where α is 30,000 to 200,000 per cm, and no gap is given where it ends well below the cells' lowest transitions. The index is at 633 nm, from ε∞ in a finite field, with that spectrum's dispersion.", "check_against_measurements": {"summary": "Against measurements on dense films and bulk glasses of oxides and oxynitrides, this method's mean error, and its root-mean-square error in a change, were: density 1% low and 5% (45 cases); Young's modulus 18% low and 21% (29 cases); index 1% high and 3% (34 cases); dielectric constant κ 3% low and 37% (76 cases); Tauc gap 13% low and 23% (31 cases, and 1 with no value). Over amorphous materials of all sorts, they were 1% high and 2% for 50 bond lengths, and 1% high and 13% for 53 coordination numbers. No formation energy or thermal conductivity was compared.", "properties": {"density": {"bar": "met", "least_change_taken_as_resolved": "12%"}, "Young's modulus": {"bar": "missed, with an error in a change of 21% (23% among films), against a bar of 11% and 64% for predicting no change", "least_change_taken_as_resolved": "26%"}, "refractive index": {"bar": "missed, with an error in a change of 4.1% among films, against a bar of 3.5% and 19% for predicting no change", "least_change_taken_as_resolved": "7%"}, "dielectric constant κ": {"bar": "missed, with an error in a change of 37% (45% among films), against a bar of 15% and 90% for predicting no change", "least_change_taken_as_resolved": "57%"}, "mean bond length": {"bar": "missed, with an error in a change of 2.7% among films, against a bar of 2% and 22% for predicting no change", "least_change_taken_as_resolved": "4%"}, "mean coordination number": {"bar": "missed, with an error in a change of 13% (15% among films), against a bar of 10% and 69% for predicting no change", "least_change_taken_as_resolved": "17%"}}}, "atoms_in_the_cell": {"Ga": 8, "In": 4, "O": 62, "Sn": 20, "Zn": 4}, "density_g_per_cm3": 6.098, "youngs_modulus_gpa": 112.192, "mean_coordination": 5.417, "mean_bond_length_angstrom": 2.037, "formation_energy_ev_per_atom": -1.786, "bulk_modulus_gpa": 110.476, "shear_modulus_gpa": 42.154, "failures": [], "structure_from_the_learned_potential": {"cubic_cell_side_angstrom": 10.834, "positions_angstrom": {"Ga": [[5.851, 9.037, 0.835], [5.187, 7.084, 5.213], [10.038, 7.535, 0.55], [9.309, 10.12, 6.683], [8.234, 7.463, 6.761], [9.472, 5.051, 4.397], [1.713, 6.168, 10.142], [2.015, 7.99, 1.711]], "In": [[1.021, 0.706, 2.587], [9.273, 4.53, 0.907], [8.57, 0.745, 1.99], [7.003, 1.823, 5.032]], "O": [[7.897, 10.79, 5.726], [5.771, 2.659, 9.795], [6.481, 3.633, 6.666], [10.2, 1.243, 3.717], [2.234, 7.253, 8.767], [0.19, 7.824, 2.082], [3.455, 2.428, 10.376], [3.008, 0.662, 3.362], [1.504, 0.727, 0.42], [10.305, 3.703, 7.083], [3.191, 3.866, 4.378], [7.169, 10.476, 0.602], [5.125, 9.961, 5.022], [3.498, 8.608, 2.562], [8.285, 9.077, 7.829], [1.572, 2.245, 6.061], [3.479, 7.811, 5.271], [8.075, 2.727, 1.627], [1.143, 9.619, 3.926], [5.007, 5.665, 9.401], [3.621, 3.316, 7.483], [0.018, 6.411, 4.433], [1.577, 8.874, 0.086], [10.422, 3.084, 0.037], [10.228, 10.529, 1.513], [8.619, 3.16, 5.198], [5.663, 6.223, 3.601], [3.532, 0.305, 8.658], [4.736, 5.75, 6.359], [6.78, 7.969, 5.613], [2.155, 4.453, 9.66], [7.89, 6.177, 8.227], [5.769, 6.842, 1.038], [10.823, 5.975, 10.806], [5.141, 1.576, 1.408], [0.132, 3.939, 4.195], [2.865, 10.489, 6.203], [7.352, 4.649, 0.011], [9.761, 8.502, 5.907], [6.256, 8.713, 2.626], [6.221, 0.132, 8.888], [4.688, 4.165, 1.7], [9.393, 0.463, 9.527], [8.557, 5.324, 2.823], [8.568, 8.373, 3.449], [6.587, 8.351, 10.007], [5.547, 1.333, 6.591], [2.93, 6.711, 0.614], [1.98, 2.812, 1.992], [8.534, 5.827, 5.792], [1.892, 5.441, 6.484], [8.339, 6.864, 0.751], [1.062, 2.142, 8.798], [1.174, 10.012, 8.636], [2.444, 6.173, 3.024], [5.38, 2.805, 4.172], [4.315, 9.775, 0.034], [4.32, 8.653, 7.917], [8.204, 2.952, 8.554], [10.477, 0.655, 6.736], [7.088, 0.526, 3.362], [9.647, 8.819, 10.189]], "Sn": [[3.8, 2.492, 2.86], [0.141, 10.337, 10.429], [4.203, 6.115, 2.104], [1.656, 0.738, 7.417], [4.148, 3.95, 9.258], [4.741, 0.833, 10.289], [6.784, 6.372, 9.976], [1.535, 2.697, 10.804], [3.19, 9.62, 4.32], [1.673, 5.204, 4.551], [4.772, 10.412, 7.06], [2.922, 9.073, 9.35], [7.889, 9.888, 9.622], [8.331, 4.339, 7.14], [4.651, 3.819, 5.834], [7.009, 9.601, 4.32], [7.325, 6.939, 2.526], [10.505, 8.295, 4.022], [6.307, 3.179, 0.902], [10.493, 2.315, 5.4]], "Zn": [[1.463, 3.81, 7.464], [6.642, 1.984, 8.084], [3.129, 6.876, 7.059], [9.922, 2.316, 8.976]]}}, "structure_relaxed_by_dft": {"cubic_cell_side_angstrom": 10.815, "positions_angstrom": {"Ga": [[5.805, 9.004, 0.844], [5.189, 7.063, 5.213], [10.004, 7.525, 0.548], [9.302, 10.113, 6.685], [8.235, 7.451, 6.756], [9.441, 5.005, 4.387], [1.688, 6.152, 10.12], [1.999, 7.957, 1.722]], "In": [[1.028, 0.682, 2.575], [9.269, 4.508, 0.918], [8.549, 0.734, 1.966], [7.002, 1.832, 5.015]], "O": [[7.89, 10.792, 5.725], [5.775, 2.656, 9.785], [6.49, 3.635, 6.636], [10.193, 1.213, 3.716], [2.203, 7.245, 8.743], [0.171, 7.779, 2.09], [3.453, 2.412, 10.36], [3.021, 0.655, 3.353], [1.502, 0.714, 0.416], [10.292, 3.72, 7.058], [3.192, 3.867, 4.368], [7.125, 10.465, 0.596], [5.126, 9.949, 5.016], [3.522, 8.56, 2.544], [8.255, 9.066, 7.811], [1.591, 2.251, 6.05], [3.474, 7.791, 5.248], [8.063, 2.72, 1.626], [1.17, 9.575, 3.879], [5.003, 5.657, 9.388], [3.622, 3.299, 7.475], [0.006, 6.388, 4.447], [1.546, 8.842, 0.092], [10.406, 3.062, 0.047], [10.203, 10.482, 1.509], [8.624, 3.176, 5.157], [5.658, 6.19, 3.597], [3.523, 0.319, 8.637], [4.735, 5.733, 6.368], [6.776, 7.961, 5.609], [2.152, 4.44, 9.638], [7.894, 6.169, 8.236], [5.743, 6.848, 1.037], [10.774, 5.945, 10.785], [5.136, 1.575, 1.416], [0.151, 3.915, 4.158], [2.857, 10.465, 6.184], [7.347, 4.657, 0.031], [9.769, 8.494, 5.907], [6.239, 8.703, 2.639], [6.201, 0.131, 8.86], [4.674, 4.173, 1.686], [9.356, 0.466, 9.518], [8.541, 5.318, 2.805], [8.556, 8.367, 3.455], [6.54, 8.347, 9.969], [5.524, 1.346, 6.564], [2.924, 6.692, 0.598], [1.986, 2.806, 1.984], [8.507, 5.824, 5.78], [1.896, 5.441, 6.478], [8.288, 6.908, 0.754], [1.061, 2.134, 8.79], [1.169, 9.996, 8.615], [2.419, 6.159, 3.007], [5.388, 2.815, 4.143], [4.272, 9.761, 0.04], [4.307, 8.638, 7.908], [8.193, 2.953, 8.539], [10.471, 0.671, 6.73], [7.082, 0.529, 3.352], [9.617, 8.795, 10.143]], "Sn": [[3.801, 2.492, 2.855], [0.128, 10.312, 10.403], [4.188, 6.122, 2.109], [1.674, 0.748, 7.41], [4.145, 3.942, 9.246], [4.744, 0.83, 10.278], [6.771, 6.375, 9.971], [1.536, 2.685, 10.787], [3.209, 9.601, 4.297], [1.667, 5.199, 4.55], [4.764, 10.398, 7.05], [2.903, 9.052, 9.342], [7.86, 9.863, 9.608], [8.324, 4.35, 7.14], [4.648, 3.806, 5.825], [7.006, 9.594, 4.318], [7.309, 6.934, 2.533], [10.489, 8.271, 4.022], [6.296, 3.186, 0.908], [10.493, 2.31, 5.38]], "Zn": [[1.462, 3.82, 7.471], [6.637, 1.977, 8.061], [3.132, 6.879, 7.058], [9.906, 2.308, 8.96]]}}, "run_times": ["melt and quench on the learned potential PET-MAD-S 1.6 (with VASP's single points, to correct its pressure), 6 runs (98 to 103 atoms): 2,107 to 3,267 s each on 16 vCPUs (AMD EPYC, Intel Xeon).", "r²SCAN+rVV10 relaxation in VASP, 6 runs (98 to 103 atoms): 659 to 18,565 s each on 16 vCPUs (AMD EPYC, Intel Xeon).", "r²SCAN response to a field in VASP, 4 runs (98 to 103 atoms): 1,909 to 2,934 s each on 16 vCPUs (AMD EPYC).", "r²SCAN+rVV10 force constants in VASP, 4 runs (98 to 103 atoms): 1,794 to 2,507 s each on 16 vCPUs (AMD EPYC, Intel Xeon).", "r²SCAN+rVV10 elastic constants in VASP, 6 runs (98 to 103 atoms): 2,382 to 3,398 s each on 16 vCPUs (AMD EPYC, Intel Xeon).", "HSE06 levels in VASP, 4 runs (98 to 103 atoms): 227 to 353 s each on 16 vCPUs (AMD EPYC, Intel Xeon).", "r²SCAN optical spectrum in VASP, 4 runs (98 to 103 atoms): 1,462 to 2,922 s each on 16 vCPUs (AMD EPYC, Intel Xeon)."]}